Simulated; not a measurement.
{"formula": "KLi4Ag3Cl12", "space_group": "Im-3", "property": "a calculation that gave no result", "of": {"calculation": "magnetocrystalline anisotropy", "settings": {"functional": "r2SCAN", "self-consistent": false}}, "method": {"name": "magnetocrystalline anisotropy, for the crystal as relaxed in r²SCAN", "program": "dft"}, "notes": ["The remaining notes are on the crystal's structure and ground state.", "Without a U, r²SCAN can turn an insulating oxide or halide with moments into a metal.", "r²SCAN can give a metal moments that are too large, or that the real one lacks, and can choose the wrong order."], "caution": "The crystal's structure or ground state is in some doubt; see the notes after the results.", "structure": {"cell": {"a": 9.486}, "sites": [["K", "2a", 0, 0, 0], ["Li", "8c", 0.25, 0.25, 0.25], ["Ag", "6b", 0, 0.5, 0.5], ["Cl", "24g", 0, 0.175, 0.3149]], "relaxed_in": "r²SCAN", "starting_structure": "a calculated one from the Alexandria database"}, "ground_state": {"method": "r²SCAN", "program": "dft", "energy_above_hull_meV_per_atom": 20, "magnetic_order": "ferromagnetic", "kind_of_order_is_decided_in_this_method": false}, "notes_on_the_results": {"notes": ["No orbital moments are given, since the spins' response to spin–orbit coupling could not be solved. By its cubic symmetry the crystal has no anisotropy of second order.", "The remaining notes are on the crystal's structure and ground state.", "The magnetic order is undecided, since the lowest states are too close to rank with confidence.", "The ground state's Fermi level lies less than 0.1 eV above a gap of about 0.8 eV, with 2 electrons between them for every 20 atoms, and less than 0.1 eV below a gap of about 0.4 eV, with 1 hole between them for every 20 atoms."]}, "run_times": {"this_calculation": ["r²SCAN single point with force-theorem magnetic anisotropy, stopped by an error (20 atoms, 5×5×5 k-mesh, spin-polarised): 44 s on 16 vCPUs (Intel Xeon)."]}}